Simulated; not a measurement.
{"formula": "Ba3Al3As5", "space_group": "R-3c", "property": "point defect", "of": {"defect": "interstitial Al"}, "method": {"name": "HSE06 supercell at one k-point, with the atoms held where r²SCAN+rVV10 left them after a search in PBEsol, and corrected for its size", "program": "VASP 6.6.1, with our DFT code for the band gap and the permittivities, and pydefect 0.10.1 for the correction"}, "notes": ["Charges from +3 to −1 were calculated, in a supercell of 66 atoms whose images lie 13.1 Å apart. There, at one mean-value k-point, away from Γ, VASP relaxed twelve defect structures with PBEsol, and then, with r²SCAN+rVV10, the best at each charge that the defect held. A relaxation stops, often at its first step in the second functional, once it is predicted to gain under 4 meV more in the first or 8 meV in the second, and that gain is counted. One that runs out of steps may have up to 50 meV left. The size correction (after Kumagai and Oba) uses a static permittivity of 16.1.", "Each charge's spin was chosen at a k-point that splits degenerate levels, and in PBEsol unless another came close there, so a higher one may be the true one. Only its likeliest places were calculated, so a lower one may have been missed. Only the nearest neighbours are listed, so longer bonds may be left out.", "The remaining notes are on the crystal's structure and ground state.", "The gap in r²SCAN+rVV10 is typically 20 to 30% too narrow, by our tests."], "caution": "Some of these results are doubtful; see the notes after them.", "structure": {"cell": {"a": 14.969, "c": 29.713}, "sites": [["Ba", "6a", 0, 0, 0.25], ["Ba", "12c", 0, 0, 0.1017], ["Ba", "36f", 0.0243, 0.472, 0.3272], ["Al", "18e", 0.271, 0, 0.25], ["Al", "36f", 0.0315, 0.4767, 0.0489], ["As", "18e", 0.6306, 0, 0.25], ["As", "36f", 0.0393, 0.2237, 0.9313], ["As", "36f", 0.0633, 0.1988, 0.3117]], "relaxed_in": "r²SCAN+rVV10", "starting_structure": "a measured one from the Crystallography Open Database"}, "values": {"host_band_gap_eV": 1.95, "stable_charges": [3, 2, 1, 0, -1], "transition_levels": [{"charges": "+3/+2", "above_valence_band_eV": 0.53, "below_conduction_band_eV": 1.42}, {"charges": "+2/+1", "above_valence_band_eV": 0.55, "below_conduction_band_eV": 1.4}, {"charges": "+1/0", "above_valence_band_eV": 1.43, "below_conduction_band_eV": 0.52}, {"charges": "0/-1", "above_valence_band_eV": 1.75, "below_conduction_band_eV": 0.2}]}, "ground_state": {"method": "r²SCAN+rVV10", "program": "our DFT code", "energy_above_hull_meV_per_atom": 0, "magnetic_order": "none"}, "notes_on_the_results": {"notes": ["VASP then ran HSE06 on five of the defect's structures and on the perfect cell, with the atoms held. Those are the states that were stable in r²SCAN or might become so, and the hybrid hasn't tested any other charge. The valence-band top is the perfect cell's highest level, moved by r²SCAN's step from its k-point to the true top, and the gap of 1.9 eV is HSE06's by our DFT code.", "As the Fermi level rises through the gap, the defect's charge goes from +3 to +2, then +1, then 0, then −1. (+3/+2) lies 0.53 eV above the valence-band top and 1.42 eV below the conduction-band bottom. (+2/+1) lies 0.55 eV above the valence-band top and 1.40 eV below the conduction-band bottom. (+1/0) lies 1.43 eV above the valence-band top and 0.52 eV below the conduction-band bottom. (0/−1) lies 1.75 eV above the valence-band top and 0.20 eV below the conduction-band bottom.", "Counting from the valence-band top, the study from r²SCAN+rVV10's energies, in the same gap, has (+3/+2) at 0.44 eV; (+2/+1) at 0.59 eV; (+1/0) at 1.37 eV.", "At a charge of +3, it has 4 As at 2.47 to 2.73 Å. At a charge of +2, with one unpaired electron and 31% of the atoms' spin on one Al, it has 4 As at 2.54 to 2.99 Å. At a charge of +1, it has 3 As at 2.68 to 2.80 Å. At a charge of 0, with one unpaired electron and 61% of the atoms' spin on one Al and two Ba, it has 2 As at 2.57 to 2.63 Å and 1 Al at 3.02 Å. At a charge of −1, it has 2 As at 2.62 to 2.82 Å.", "The charge +2 is stable by only 0.01 eV, which is within this method's error, so it may not be stable at all."], "on_the_method": {"known_error": "This sort of defect wasn't checked systematically, but donors' levels deeper than 0.1 eV were 0.3 eV from measured ones on average, and anion vacancies' 0.5 eV."}}, "run_times": {"this_property": ["Our DFT code, r²SCAN single point, 2 runs (66 atoms): 17 s (9 k-points) and 25 s (3×3×3 k-mesh) on 16 vCPUs (AMD EPYC).", "Our DFT code, r²SCAN single point with band energies, 3 runs (66 atoms): from 31 s (16 k-points, bands at 4 k-points) to 75 s (9 k-points, bands at 25 k-points) on 16 vCPUs (AMD EPYC), summing to 2.9 min.", "Our DFT code, HSE06 single point (66 atoms, 4 k-points): 9.6 min on 32 vCPUs (AMD EPYC).", "Our DFT code, r²SCAN DFPT Γ-point phonons, permittivity and Born charges with their ground state (66 atoms, 2×2×2 k-mesh, further k-points of its own for the field's response): 7.6 min on 16 vCPUs (AMD EPYC).", "pydefect, finite-size charge corrections, 18 runs: 2 to 5 s each on 4 vCPUs, summing to 53 s.", "Its runs, timed or not, include those on the perfect crystal, and the semilocal search for the defect's structures."]}}